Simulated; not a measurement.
{"formula": "Ba5Y8Co4O21", "space_group": "I4/m", "property": "effective masses", "method": {"name": "r²SCAN+U without spin–orbit coupling or phonons, as the bare bands' conductivity masses, averaged over each edge's carriers at 300 K", "program": "The DFT code and BoltzTraP2 26.3.1"}, "notes": ["A carrier's mass is the harmonic mean over directions.", "The distance to the next band is the least at one k-point, among the states within 0.1 eV of the edge.", "A density-of-states mass is that of one band with both spins which would hold as many carriers.", "The moments are held in their order, which a real crystal may have lost at 300 K. Another order, even of nearly the same energy, can halve or double a heavy mass.", "These masses can depend strongly on the U, and with the same U two codes differed by a quarter in one of our tests. Real carriers in such a crystal may hop as small polarons, which are left out.", "Coordinates of k are in the reciprocal axes of the conventional cell.", "The remaining notes are on the crystal's structure and ground state.", "In our tests on oxides, the gap in r²SCAN with a U missed measured ones by 0.5 eV on average, and was about as often too wide as too narrow.", "r²SCAN+U can choose the wrong magnetic order, or give one to a crystal that really has none."], "caution": "Some of these results are doubtful; see the notes after them.", "structure": {"cell": {"a": 13.747, "c": 5.714}, "sites": [["Ba", "2a", 0, 0, 0], ["Ba", "8h", 0.1386, 0.4633, 0], ["Y", "8h", 0.1668, 0.7514, 0], ["Y", "8h", 0.357, 0.5885, 0], ["Co", "8h", 0.0411, 0.2485, 0], ["O", "2b", 0, 0, 0.5], ["O", "8h", 0.0381, 0.6292, 0], ["O", "16i", 0.0478, 0.8213, 0.2494], ["O", "16i", 0.1472, 0.2584, 0.246]], "relaxed_in": "r²SCAN+U (U = 2.3 eV on Co)", "starting_structure": "a guess, made by putting other elements into another crystal's structure, and relaxing or resizing it with learned potentials"}, "values": {"electron_mass_mₑ": 1.7, "electron_masses_by_direction_mₑ": {"in the ab plane": 1.6, "along c": 1.8}, "electron_density_of_states_mass_mₑ": 0.99, "effective_density_of_conduction_states_at_300_K_per_cm3": 2.5e+19, "conduction_bottom_at": "zone-boundary point k = (1, 0, 0)", "distance_to_the_next_conduction_band_of_its_spin_eV": 0.32, "distance_to_the_conduction_bottom_of_the_other_spin_eV": 0.91, "hole_mass_mₑ": 3.9, "hole_masses_by_direction_mₑ": {"in the ab plane": 15, "along c": 1.6}, "hole_density_of_states_mass_mₑ": 4.9, "effective_density_of_valence_states_at_300_K_per_cm3": 2.7e+20, "valence_top_at": "near k = (0.73, 0.02, 0)", "distance_to_the_next_valence_band_of_its_spin_eV": 0.0, "distance_to_the_valence_top_of_the_other_spin_eV": 0.1}, "ground_state": {"method": "r²SCAN+U", "program": "dft", "energy_above_hull_meV_per_atom": 0, "magnetic_order": "ferromagnetic", "kind_of_order_is_decided_in_this_method": false}, "notes_on_the_results": {"notes": ["The valence band comes within 0.02 eV of its top at the zone-boundary point k = (0.5, 0.5, 0) too.", "HSE06 puts the valence top at zone-boundary point k = (0.5, 0.5, 0.5), so the holes' masses may differ from these.", "The remaining notes are on the crystal's structure and ground state.", "The magnetic order is undecided, since the lowest states are too close to rank with confidence.", "The gap depends on the order: in r²SCAN+U and on the same k-points, another state, with opposed spins and no net moment, has a gap that is 0.22 eV wider."], "on_the_method": {"known_error": "We have no test on magnets or on bands as narrow as its holes', whose masses depend strongly on the functional and the U, and whose real carriers often hop as small polarons."}}, "run_times": {"this_property": ["r²SCAN+U single point with band energies, 8 runs (38 atoms, 96 k-points, spin-polarised): from 46 s (bands at 1 k-point) to 6.8 min (bands at 160 k-points) on 16 vCPUs (Intel Xeon), summing to 25 min.", "BoltzTraP2, band interpolation and Boltzmann transport (38 atoms, 16 bands, 283 irreducible k-points): 4 s on 4 vCPUs (AMD EPYC).", "Together these used 6.6 vCPU-hours."]}}